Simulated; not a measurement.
{"formula": "Ra2PuS6", "space_group": "P4_2/nmc", "property": "refractive index and optical absorption", "method": {"name": "r²SCAN+rVV10 by independent particles, moved to HSE06's gap, without excitons, local fields, phonons or spin–orbit coupling", "program": "dft", "known_error": "We have no test on magnets, and in our tests on 54 other crystals with direct gaps over 1.2 eV, it missed the refractive index measured below the gap by 3% on average."}, "notes": ["Spin–orbit coupling, which is left out, splits a partly filled f shell, and may change the gap and this spectrum markedly.", "The onsets share the error of HSE06's gap. We have no test on such magnets, and in our tests on four magnetic dioxides of actinides HSE06 missed the measured gap by 0.3 eV on average.", "Coordinates of k are in the reciprocal axes of the conventional cell.", "The remaining notes are on the crystal's structure and ground state.", "Nearly all the compounds of Ra from which the hull is built are copies of like elements' compounds, so a missing competing phase is likelier than usual.", "A partly filled 5f shell has several states in r²SCAN, and a calculation can end in one that is up to 0.1 eV per atom above the lowest, with another gap and another ranking of the magnetic orders.", "r²SCAN puts the filled 5f levels of plutonium too high and the empty ones too low, so the real gap may be much wider than r²SCAN's.", "With spin–orbit coupling a gap in r²SCAN+rVV10 is usually too narrow, so it needn't be nearer the real one than the gap without.", "r²SCAN+rVV10 can choose the wrong magnetic order, or give one to a crystal that really has none."], "caution": "Some of these results are doubtful; see the notes after them.", "structure": {"origin_choice": 2, "cell": {"a": 5.511, "c": 15.95}, "sites": [["Ra", "4c", 0.75, 0.25, 0.1171], ["Pu", "2a", 0.75, 0.25, 0.75], ["S", "4d", 0.25, 0.25, 0.2302], ["S", "8g", 0.25, 0.5627, 0.4143]], "relaxed_in": "r²SCAN+rVV10", "starting_structure": "a guess, made by putting other elements into another crystal's structure, with its cell estimated from like compounds, by learned potentials and a fit to DFT's volumes"}, "values": {"refractive_index_at_long_wavelengths": 2.53, "electronic_permittivity": 6.4, "refractive_index_at_589_nm": 2.45, "refractive_index_at_589_nm_by_polarisation": {"across c": 2.63, "along c": 2.08}, "birefringence_at_long_wavelengths": 0.083, "birefringence_at_589_nm": 0.634, "abbe_number": null, "onset_of_direct_absorption_at_1_per_μm_eV": 1.56, "onset_above_band_gap_eV": 0.01, "onset_of_direct_absorption_at_10_per_μm_eV": 1.76, "direct_absorption_at_589_nm_per_μm": 15, "efficiency_of_an_ideal_solar_cell_0.5_μm_thick_by_direct_absorption_percent": 30.8}, "ground_state": {"method": "r²SCAN+rVV10", "program": "dft", "energy_above_hull_meV_per_atom": 0, "magnetic_order": "antiferromagnetic", "kind_of_order_is_decided_in_this_method": false}, "notes_on_the_results": {"notes": ["Every transition is moved up by 0.78 eV, which makes the least direct gap 1.56 eV, as in HSE06. That is also its band gap, to within 0.02 eV.", "The transition across r²SCAN+rVV10's least direct gap, at a point near k = (0.3, 0.3, 0.43), is forbidden or nearly so: its Kane energy 2|p|²/m is under 0.01 eV. No transition at that point up to 3.0 eV higher has a mean Kane energy of 1 eV.", "The polarisations' onsets lie close together: their spread, from where one reaches 1 per μm to where all do, is 0.03 eV.", "Up to 9 eV, the mean ε₂, smoothed by 0.1 eV, has peaks of 3.6 at 2.0 eV, 3.3 at 3.9 eV, 4.8 at 5.6 eV and 7.5 at 7.1 eV.", "Light of 589 nm lies above the direct gap, so the index there is the real part of a complex one, which we haven't tested and which can change fast with the wavelength. The mean index doesn't rise from 656 nm to 486, where it is 2.92 and 2.17, so it has no Abbe number.", "Sunlight (AM1.5G) offers 27.3 mA/cm² above the band gap of 1.55 eV, of which a film 500 nm thick on a mirror, with no reflection at its front, absorbs 26.7. With only the radiative loss of a perfect absorber with that gap, a film's efficiency would be 30.8%. That is as uncertain as the absorption near the edge.", "The shift exceeds the gap that it corrects, so the strength of the absorption near the edge is uncertain. Where that absorption is strong, the index is uncertain too, even at long wavelengths. In a magnet one shift for all transitions is crude, and those within an ion's own shell, which colour many such crystals, are missing. Its magnetic order, with its orbitals, has less symmetry than the given structure, and so adds to any difference between polarisations. Domains, or warmth, would average that part out. Local fields, which are strong in a molecule or a molecular ion, would lower the index most along its bonds, and can halve the birefringence. With Pu, spin–orbit coupling could lower the edge by anything from almost nothing to about 1.2 eV, and no value from this spectrum is corrected for that. If p, d or f levels of Pu form a band edge, spin–orbit coupling mixes them, which can brighten a weak or forbidden transition, though not one that parity forbids. r²SCAN+rVV10 misplaces the f levels of Pu, so the transitions from or to them are unreliable.", "The order of its spins splits polarisations that the given structure makes alike, so the spread of the onsets is unsure, and the birefringence may owe something to that order.", "The remaining notes are on the crystal's structure and ground state.", "The ground state's moments on plutonium are the spins alone, without the orbital moments that spin–orbit coupling brings. The real moments on plutonium, and their order, may be quite different, or they may vanish.", "The magnetic order is undecided, since the lowest states are too close to rank with confidence.", "A distortion to a lower symmetry strains the crystal by up to 0.7% and shifts atoms by up to 0.03 Å, which is averaged out in the structure that is given."]}, "run_times": {"this_property": ["HSE06 single point with band energies, 2 runs (18 atoms, 16 k-points, bands at 4 k-points, spin-polarised): 14 to 15 min each on 32 vCPUs (Intel Xeon).", "PBEsol+U single point, 2 runs (18 atoms, 9 k-points, spin-polarised): 62 s to 1.7 min each on 4 vCPUs (Intel Xeon).", "PBEsol+U search for the lowest filling of the orbitals (18 atoms, 9 k-points, spin-polarised, light settings): 19 min on 4 vCPUs (Intel Xeon).", "r²SCAN+rVV10 single point with independent-particle optics, 2 runs (18 atoms, 100 k-points, spin-polarised): 2.7 min (1 k-point for the optics, 72 empty bands) and 47 min (131 empty bands, k·p interpolation between the k-points) on 16 vCPUs (Intel Xeon).", "Together these used 30 vCPU-hours."]}}